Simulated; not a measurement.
{"formula": "RaEuFe2O5", "space_group": "I4/mmm", "property": "magnetic ordering temperature, exchange couplings and magnons", "method": {"name": "r²SCAN+U (U = 5.4 eV on Eu and 2.5 eV on Fe) linear response, with a classical Monte Carlo", "program": "The DFT code and UppASD 6.0.2", "known_error": "Our tests had too few crystals with such spins to give its error."}, "notes": ["These values belong to the calculated collinear order, which may well not be the real one, and another order would have others.", "The spins are turned slightly, with all the electrons free to relax, and the energy is mapped on E = −Σ J e·e over pairs of unit vectors, so a positive J favours parallel spins.", "The response is on a k-mesh of 144 points, with 192 empty bands and a smearing of 0.05 eV.", "The Curie–Weiss temperature is much rougher than an ordering temperature, and can have the wrong sign where couplings compete.", "An element's sites are numbered as they come in the structure.", "The values leave out spin–orbit coupling.", "The remaining notes are on the crystal's structure and ground state.", "Nearly all the compounds of Ra from which the hull is built are copies of like elements' compounds, so a missing competing phase is likelier than usual.", "r²SCAN puts Eu's filled 4f levels too high, which narrows the gap of a compound of divalent Eu or closes it, and its volume can be 5% too small. It also binds trivalent Eu too weakly, by about 0.6 eV for each Eu atom beyond its usual error, in our test against measurement.", "r²SCAN+U can choose the wrong magnetic order, or give one to a crystal that really has none.", "With a U, an order of the d orbitals can distort a crystal far more than it really does."], "caution": "Some of these results are doubtful; see the notes after them.", "values": {"curie_temperature_K": null}, "structure": {"cell": {"a": 5.633, "c": 15.288}, "sites": [["Ra", "4d", 0, 0.5, 0.25], ["Eu", "4c", 0, 0.5, 0], ["Fe", "4e", 0, 0, 0.1135], ["Fe", "4e", 0, 0, 0.3757], ["O", "4e", 0, 0, 0.2507], ["O", "16m", 0.2477, 0.2477, 0.4009]], "relaxed_in": "r²SCAN+U (U = 2.5 eV on Fe)", "starting_structure": "a guess, made by putting other elements into another crystal's structure, with its cell estimated from like compounds, by learned potentials and a fit to DFT's volumes"}, "ground_state": {"method": "r²SCAN+U", "program": "dft", "energy_above_hull_meV_per_atom": 0, "magnetic_order": "ferrimagnetic"}, "notes_on_the_results": {"notes": ["None of the figures below is given as a value, since its Eu has the moment of the trivalent ion, whose real orbital moment cancels its spin, so that the real crystal may lack the model's spins on Eu.", "An oxide or a halide without a gap is often a false metal, whose couplings can be far from the real crystal's.", "In this calculation it is a metal. Its spins are Eu 6.24, Fe1 4.04 and Fe2 4.78 μB, with what they induce around them. The moment on O1 (0.13 μB) counts as induced, and not as a spin.", "The chief couplings in meV, each with the first atom's number of such neighbours and how their spins lie: Eu–Fe1 −6.7 (2 at 3.31 Å, opposed), −1.2 (2 at 3.31 Å, parallel); Eu–Fe2 −2.6 (2 at 3.40 Å, opposed), −1.6 (2 at 3.40 Å, parallel); Fe1–Fe1 −12.0 (1 at 3.47 Å, parallel); Fe2–Fe2 −5.7 (1 at 3.80 Å, parallel); Eu–Eu +0.19 (4 at 3.98 Å, opposed); Fe1–Fe2 −22.6 (4 at 3.99 Å, opposed), −37.7 (1 at 4.01 Å, opposed). They are chosen by strength, number and nearness, and the strongest left out is Fe2–Fe2 −2.0 (2 at 5.63 Å, parallel), +0.4 (2 at 5.63 Å, parallel).", "All of one atom's couplings add up to: Eu +12.9, Fe1 +137, Fe2 +118 meV. In such a sum each counts as positive where it favours this order. The model fades them out between 7 and 14 Å, and each sum is of the faded ones, though the chief couplings are given whole. Pairs that the crystal's symmetry relates have different couplings in this order, which no Heisenberg model on a rigid lattice would give. The couplings are therefore averaged, and then add up to: Eu +0.19, Fe1 +126, Fe2 +116 meV. In the model, parallel spins lie 94 meV per spin above this order, with the structure held.", "Cooled in UppASD, the model ends in a spiral or canted state, 5.6 meV per spin below this order. That gain is 12.2% of the cooled state's energy. In that state the Eu–Fe1 pairs at 3.31 Å that are parallel in this order have a mean cosine of −0.26, and the Fe1–Fe1 pairs at 3.47 Å that are parallel in this order have a mean cosine of −0.86. That is for the averaged couplings. With those that were calculated, a small turn lowers this order's energy.", "In a classical Monte Carlo (UppASD) the cooled state orders at 343 K, against 528 K in mean field. That state isn't the collinear order that was calculated. Couplings from small turns may not hold so far from the calculated order, so they suggest only that turning some spins would lower it. The Curie–Weiss temperature is −324 K. In a ferrimagnet the Curie–Weiss temperature describes only the susceptibility far above the transition, and says little about the transition itself.", "The remaining notes are on the crystal's structure and ground state.", "The crystal's relaxation began in space group P4/mmm with 9 atoms in the primitive cell, and didn't keep that symmetry.", "The lowest calculated mixture of competing phases rests on the fitted energy of Fe, with which that metal's compounds are usually off by 0.1 eV for each of its atoms, and seldom by over 0.3. Alloys and other metal-rich compounds of Fe are left out in r²SCAN+U, and one of them might lower the mixture.", "Its Eu has a moment of about 6 μB, which marks it as trivalent, or nearly so. The real trivalent ion has no moment in its ground state, since its orbital moment, which is left out here, cancels its spin. r²SCAN+U also puts its one empty majority-spin 4f level at or just above the Fermi level, which closes any real gap or makes it far too narrow.", "The crystal comes out as a metal with its U, which suits insulators: a U favours moments, and an order of charges or orbitals that would open a gap can be missed.", "Spin–orbit coupling takes the ground state's density of states at the Fermi level from 0.61 to 0.37 per eV per atom. So large a change may come from a sharp peak, and is then unreliable."]}, "run_times": {"this_property": ["r²SCAN+U single point (18 atoms, 64 k-points, spin-polarised, light settings): 3.0 min on 4 vCPUs (Intel Xeon).", "r²SCAN+U single point with exchange couplings (18 atoms, 144 k-points, spin-polarised): 18 min on 16 vCPUs (Intel Xeon).", "UppASD, classical Heisenberg Monte Carlo temperature scan with the model's ground state (6 spins and 822 couplings per cell, supercells of some thousands of spins): 30 s on 16 vCPUs (AMD EPYC).", "Together these used 5.2 vCPU-hours."]}}